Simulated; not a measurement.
{"formula": "Ba3AgBiO6", "space_group": "R-3c", "property": "lattice thermal conductivity", "of": {"temperature_K": 300}, "method": {"name": "the phonons' Boltzmann equation with three-phonon, four-phonon and isotope scattering, and wave-like tunnelling between branches, on forces from r²SCAN", "program": "The DFT code, phono3py 4.13 and FourPhonon 1.3, with our own scripts for the force constants", "known_error": "In our test of r²SCAN near 300 K on 7 crystals with such strongly damped phonons, it was typically a factor of 1.4 from the measured value, and mostly too low."}, "notes": ["The crystal is taken as perfectly ordered, and any mixing of its elements on one kind of site, as in a solid solution, would usually lower the conductivity, and greatly if their masses differ widely.", "The conductivity is a mean over directions, for the perfect lattice as it is at 0 K, whether or not that survives to this temperature.", "The force constants were fitted to the forces in 64 randomly displaced supercells, with Born charges found by perturbation theory with r²SCAN.", "The strongest bonds set the cubic forces' share, which says little of a loosely held atom.", "The carriers' medians are weighted by the heat that each mode carries, and that of the free path needn't be the product of the other two. These medians follow whichever modes still carry the heat, so more scattering can raise them.", "Branches are counted from the lowest at each wavevector.", "The phonons' mesh has 375 wavevectors, and a listed mode's share of the heat is that of all its equivalent wavevectors together. The modes nearest Γ also stand for the longer waves that the mesh misses, so their shares, and those of the lowest frequencies, depend on the mesh. The four-phonon rates are sampled at random, so the lifetime and share of a mode that is scattered mostly that way can be far off.", "Tunnelling between branches is in the conductivity, and is left out of the shares of the heat and of the medians.", "Wavevectors q are in the reciprocal axes of the conventional cell.", "The vibrations are calculated without spin–orbit coupling, which can shift them with such heavy atoms.", "The remaining notes are on the crystal's structure and ground state.", "r²SCAN puts Cu's and Ag's filled d levels too high, so such a compound's gap is typically 0.8 to 1.5 eV too narrow, and can close."], "caution": "Some of these results are doubtful; see the notes after them.", "values": {"conductivity_W_per_m_K": 1.5, "conductivity_by_axis_W_per_m_K": {"a": 1.3, "b": 1.3, "c": 1.9}, "isotopically_pure_conductivity_W_per_m_K": 1.5, "conductivity_in_100_nm_grains_W_per_m_K": 1.2, "conductivity_by_axis_within_one_100_nm_grain_W_per_m_K": {"a": 1.1, "b": 1.1, "c": 1.6}, "frequency_below_which_heat_is_carried_in_100_nm_grains_cm-1": {"50%": 58, "90%": 238}, "percent_of_heat_by_the_lowest_three_branches_in_100_nm_grains": 41, "lattice_thermal_diffusivity_mm2_per_s": 0.7, "isochoric_heat_capacity_MJ_per_m3_K": 2.09, "heat_carriers": {"median_free_path_nm": 11, "median_speed_km_per_s": 1.9, "median_lifetime_ps": 5.4, "percent_of_heat_capacity_that_carries_half_the_heat": 0.74}, "frequency_below_which_heat_is_carried_cm-1": {"50%": 37, "90%": 179}, "percent_of_heat_by_frequency_cm-1": {"0 to 50": 54, "50 to 100": 24, "100 to 150": 9, "150 to 200": 3, "200 to 250": 2, "250 to 300": 2, "300 to 350": 2, "over 350": 3}, "percent_of_heat_by_branch": {"1": 18, "2": 24, "3": 11, "4": 0, "5": 3, "6": 3, "7 to 66": 42}, "modes_that_carry_the_most_heat": [{"branch": 2, "at": "q = (1/5, 0, 0)", "equivalent_wavevectors": 6, "frequency_cm-1": 16, "speed_km_per_s": 2.2, "lifetime_ps": 35, "percent_of_heat": 5.3}, {"branch": 2, "at": "q = (0, 1/5, 1/5)", "equivalent_wavevectors": 6, "frequency_cm-1": 23, "speed_km_per_s": 2.5, "lifetime_ps": 28, "percent_of_heat": 4.5}, {"branch": 1, "at": "q = (1/5, 0, 0)", "equivalent_wavevectors": 6, "frequency_cm-1": 14, "speed_km_per_s": 1.9, "lifetime_ps": 40, "percent_of_heat": 4.3}, {"branch": 3, "at": "q = (1/5, 0, 0)", "equivalent_wavevectors": 6, "frequency_cm-1": 31, "speed_km_per_s": 3.6, "lifetime_ps": 10, "percent_of_heat": 4.3}, {"branch": 2, "at": "q = (1/5, 0, 1/5)", "equivalent_wavevectors": 6, "frequency_cm-1": 24, "speed_km_per_s": 2.5, "lifetime_ps": 26, "percent_of_heat": 4.1}, {"branch": 3, "at": "q = (0, 0, 1/5)", "equivalent_wavevectors": 2, "frequency_cm-1": 26, "speed_km_per_s": 4.8, "lifetime_ps": 19, "percent_of_heat": 3.3}, {"branch": 1, "at": "q = (0, 1/5, 1/5)", "equivalent_wavevectors": 6, "frequency_cm-1": 17, "speed_km_per_s": 1.9, "lifetime_ps": 27, "percent_of_heat": 2.4}, {"branch": 1, "at": "q = (1/5, 0, 1/5)", "equivalent_wavevectors": 6, "frequency_cm-1": 21, "speed_km_per_s": 2.1, "lifetime_ps": 20, "percent_of_heat": 2.3}], "heat_capacity_weighted_anharmonic_linewidth_percent_of_frequency": 5.9, "cubic_forces_at_classical_thermal_displacements_percent_of_harmonic": 19, "four_phonon_percent_of_heat_carrying_phonons_scattering": 23, "tunnelling_percent_of_conductivity": 27}, "structure": {"cell": {"a": 10.37, "c": 12.42}, "sites": [["Ag", "6a", 0, 0, 0.25], ["Ba", "18e", 0.348, 0, 0.25], ["Bi", "6b", 0, 0, 0], ["O", "36f", 0.02, 0.1765, 0.4009]], "relaxed_in": "r²SCAN", "starting_structure": "a guess, made by putting other elements into another crystal's structure, and relaxing or resizing it with learned potentials"}, "ground_state": {"method": "r²SCAN", "program": "dft", "energy_above_hull_meV_per_atom": 0, "magnetic_order": "none"}, "notes_on_the_results": {"notes": ["The conductivity would be 24% higher without four-phonon scattering, and unchanged in the relaxation-time approximation.", "Our own correction for the longest sound waves, which phono3py's mesh samples poorly, gives 11% of the conductivity.", "The grains' walls are taken to scatter every phonon. The conductivity in grains includes 0.39 W/(m K) of tunnelling, which was calculated again with the walls' scattering added to the modes' widths. The values by axis within one grain include tunnelling.", "Tunnelling isn't calculated again for the mean values without four-phonon scattering and with one isotope of each element, but is held at 0.39 W/(m K).", "By the fitted force constants, the lowest optical mode at Γ is 43 cm⁻¹, moving the atoms mostly perpendicular to c, with 94% of its kinetic energy on Ag; and the lowest mode of the waves that double the cell, at q = (1/2, 0, 1/2), is 40 cm⁻¹, moving the atoms mostly perpendicular to c, with 79% of its kinetic energy on Ag and 17% on Ba. Under 40 cm⁻¹ the fit can be off by tens of cm⁻¹, and can hide a weak instability. A mode can be low because its atoms are heavy, so these shares needn't show which atom is held most loosely.", "At 300 K its phonons are strongly damped. Heat then also shifts their frequencies, which is left out, and can change the value by a third or more.", "A separate calculation of its harmonic spectrum, by frozen waves, found no imaginary mode at its own wavevectors."]}, "run_times": {"this_property": ["Drawing of randomly displaced supercells: 3 s on 4 vCPUs (AMD EPYC).", "r²SCAN single point, 68 runs: from 9 s (88 atoms, 4 k-points) to 70 s (110 atoms, 12 k-points) on 16 vCPUs, summing to 31 min.", "r²SCAN DFPT permittivity and Born charges with their ground state (22 atoms, 54 k-points, further k-points of its own for the field's response): 20 s on 16 vCPUs (AMD EPYC).", "phono3py and FourPhonon, phonon Boltzmann transport with three-phonon scattering and randomly sampled four-phonon processes, after a fit of force constants to given forces (22 atoms, 375 three-phonon q-points): 6.5 min on 16 vCPUs (AMD EPYC).", "Together these used 10 vCPU-hours."]}}